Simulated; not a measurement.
{"formula": "Tl2Pb2Te3", "space_group": "C2/m", "property": "spin–orbit splittings at the band edges", "method": {"name": "r²SCAN with spin–orbit coupling", "program": "dft", "known_error": "In our tests on 11 semiconductors with no atom heavier than tellurium, r²SCAN's split-off energies were typically 5% under the measured ones (in Carrier and Wei, arXiv:cond-mat/0403409), while its gaps are usually too narrow, and its spin splittings have had only one test against measurement (Sakano et al., arXiv:1205.3005)."}, "notes": ["The bands, and so the gap, were made self-consistent with spin–orbit coupling, with no atom moved.", "The crystal has an inversion, which with time reversal keeps every level twofold, so no band's spins are split.", "Coordinates of k are in the reciprocal axes of the conventional cell.", "The remaining notes are on the crystal's structure and ground state.", "The ground state's two gaps alone don't show whether spin–orbit coupling has inverted the bands.", "Without spin–orbit coupling, the gap in r²SCAN+rVV10 of a compound of Pb, Bi or Po can be far wider than the real one, as it is in PbTe and Bi₂Te₃.", "With spin–orbit coupling a gap in r²SCAN+rVV10 is usually too narrow, unless the bands are inverted, so it needn't be nearer the real one than the gap without."], "caution": "Some of these results are doubtful; see the notes after them.", "values": {"r²SCAN_gap_without_the_coupling_eV": 0.76, "r²SCAN_gap_with_the_coupling_eV": 0.32, "valence_top_at": "Γ", "conduction_bottom_at": "zone-boundary point k = (1, 0, −0.5)", "valence_spin_splitting_meV": 0, "valence_spin_splitting_coefficient_α_eV_Å": 0, "conduction_spin_splitting_meV": 0, "conduction_spin_splitting_coefficient_α_eV_Å": 0}, "structure": {"cell": {"a": 15.307, "b": 4.617, "c": 6.982, "beta": 91.23}, "sites": [["Tl", "4i", 0.1034, 0, 0.4173], ["Pb", "4i", 0.3651, 0, 0.1368], ["Te", "2a", 0, 0, 0], ["Te", "4i", 0.2765, 0, 0.7513]], "relaxed_in": "r²SCAN+rVV10", "starting_structure": "a calculated one from the Alexandria database"}, "ground_state": {"method": "r²SCAN+rVV10", "program": "dft", "energy_above_hull_meV_per_atom": 66, "magnetic_order": "none"}, "notes_on_the_results": {"notes": ["In so narrow a gap the coupling may have inverted the bands, which this calculation doesn't check.", "Without the coupling, the valence edge at Γ has three levels within 888 meV. With it, the second pair of levels there lies 448 meV lower than the first, and the third 1.18 eV lower. The closest fit to one threefold level has a split-off energy of 720 meV. That doesn't count as a value, since levels so far apart may be unrelated, and fit by chance.", "Without the coupling, the conduction edge isn't a threefold level that lies clear of the other bands, so it gets no split-off energy."]}, "run_times": {"this_property": ["r²SCAN single point, 2 runs (7 atoms): 11 s (50 k-points) and 21 s (162 k-points) on 4 vCPUs (Intel Xeon).", "r²SCAN single point with band energies (7 atoms, 120 k-points, bands at 158 k-points): 10 s on 16 vCPUs (Intel Xeon).", "r²SCAN single point with band energies (7 atoms, 120 k-points, bands at 65 k-points): 30 s on 4 vCPUs (Intel Xeon).", "r²SCAN+SOC single point with band energies (7 atoms, 72 k-points, with a search for the band edges over many further k-points): 18 s on 16 vCPUs (Intel Xeon).", "Together these used 12 vCPU-minutes."]}}